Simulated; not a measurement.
{"formula": "LaYTeSe", "space_group": "R3m", "property": "band gap", "method": {"name": "HSE06, without phonons or spin–orbit coupling, but for the values that name the coupling", "program": "our DFT code", "known_error": "In our tests HSE06 closed several narrow gaps, of up to 0.3 eV, and an optical one of 0.75 eV. A zero can also be false where the real crystal has a lower symmetry."}, "notes": ["The calculation keeps the crystal's symmetry, so it could miss a gap that needs orbitals or charges to order, or atoms to pair."], "structure": {"cell": {"a": 4.185, "c": 22.632}, "sites": [["La", "3a", 0, 0, 0], ["Y", "3a", 0, 0, 0.1873], ["Te", "3a", 0, 0, 0.431], ["Se", "3a", 0, 0, 0.5901]], "relaxed_in": "r²SCAN+rVV10", "starting_structure": "a calculated one from the Alexandria database"}, "values": {"band_gap_eV": 0.0, "band_gap_with_spin_orbit_eV": 0.0}, "ground_state": {"method": "r²SCAN+rVV10", "program": "our DFT code", "energy_above_hull_meV_per_atom": 45, "band_gap_eV": 0.0, "band_gap_with_spin_orbit_eV": 0.0, "magnetic_order": "none"}, "repeats": [{"of": "relaxation and ground state", "report": ["VASP relaxed LaYTeSe again in r²SCAN+rVV10, from our DFT code's structure but with its own starting spins, with VASP's own PAW files and energies of the elements. Our DFT code's values are in brackets.", "It has space group R3m, with a = 4.187 Å (4.185 Å), c = 22.654 Å (22.632 Å).", "Formation energy: −1.904 eV per atom (−1.909).", "Volume: 28.67 Å³ per atom (28.60).", "Gap in HSE06: 0.00 eV (0.00).", "Gap in r²SCAN+rVV10: 0.00 eV (0.00)."], "run_times": {"this_calculation": ["The learned potential PET-OMat, finite-difference Hessian to precondition DFT's relaxation, 3 runs (4 atoms): 8 to 14 s each on 4 vCPUs (AMD EPYC), summing to 33 s.", "Our DFT code, HSE06 single point with band energies (4 atoms, 25 k-points, bands at 2 k-points): 8 s on 16 vCPUs (AMD EPYC)."]}}], "notes_on_the_results": {"notes": ["The valence and conduction bands overlap, by at least 0.54 eV.", "When HSE06 is made self-consistent with spin–orbit coupling, any gap is still under 0.05 eV."]}, "run_times": {"this_property": ["Our DFT code, HSE06 single point with band energies (4 atoms, 196 k-points, bands at 6 k-points): 29 s on 16 vCPUs (AMD EPYC).", "Our DFT code, HSE06+SOC single point with band energies (4 atoms, 196 k-points, bands at 1 k-point): 1.9 min on 16 vCPUs (AMD EPYC).", "Together these used 38 vCPU-minutes."]}}